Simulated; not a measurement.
{"material": "amorphous Zr₇₅Sr₁₉La₆ oxide", "family": "amorphous high-κ oxides", "design": {"base": "Zr", "second": "La", "second_percent": 6, "third": "Sr", "third_percent": 19, "fourth": null, "fourth_percent": 0, "nitrogen": 0}, "nominal_atomic_percent": {"La": 2.16, "O": 64.03, "Sr": 6.83, "Zr": 26.98}, "method": "One cell of this glass, which learned potentials quenched from the melt and DFT then relaxed. One cell's values scatter about the glass's. Springs kept the hot anions from pairing. So fast a quench leaves more disorder than a real glass has, and the composition may really crystallise or unmix. VASP then calculated the cells in r²SCAN+rVV10 at one k-point, without spin. A cell counts as relaxed if no force is over 0.15 eV/Å. A learned potential proposes how the ions follow a strain or a field, and directions in which it slides are pinned. That can leave one cell's modulus a fifth too high. The moduli are Voigt's averages, an upper bound. Neighbours are counted within 1.32 times the cation's usual distance to its three nearest anions, and their means are over the cations. The mean bond length averages each kind of bond's median. The formation energy is from the elements' crystals and molecules, whose runs had their own cutoff and k-meshes, with no correction. The electrons' responses are plain r²SCAN's. The spectrum is of independent electrons on a finer mesh, with the empty bands raised by HSE06's shift. Tauc's line is fitted where α is 30,000 to 200,000 per cm, and no gap is given where it ends well below the cells' lowest transitions. The index is at 633 nm, from ε∞ in a finite field, with that spectrum's dispersion.", "check_against_measurements": {"summary": "Against measurements on dense films and bulk glasses of oxides and oxynitrides, this method's mean error, and its root-mean-square error in a change, were: density 1% low and 5% (45 cases); Young's modulus 18% low and 21% (29 cases); index 1% high and 3% (34 cases); dielectric constant κ 3% low and 37% (76 cases); Tauc gap 13% low and 23% (31 cases, and 1 with no value). Over amorphous materials of all sorts, they were 1% high and 2% for 50 bond lengths, and 1% high and 13% for 53 coordination numbers. No formation energy or thermal conductivity was compared.", "properties": {"density": {"bar": "met", "least_change_taken_as_resolved": "12%"}, "Young's modulus": {"bar": "missed, with an error in a change of 21% (23% among films), against a bar of 11% and 64% for predicting no change", "least_change_taken_as_resolved": "26%"}, "refractive index": {"bar": "missed, with an error in a change of 4.1% among films, against a bar of 3.5% and 19% for predicting no change", "least_change_taken_as_resolved": "7%"}, "dielectric constant κ": {"bar": "missed, with an error in a change of 37% (45% among films), against a bar of 15% and 90% for predicting no change", "least_change_taken_as_resolved": "57%"}, "Tauc gap": {"bar": "missed, with an error in a change of 23%, against a bar of 9% and 39% for predicting no change", "least_change_taken_as_resolved": "26%"}, "mean bond length": {"bar": "missed, with an error in a change of 2.7% among films, against a bar of 2% and 22% for predicting no change", "least_change_taken_as_resolved": "4%"}, "mean coordination number": {"bar": "missed, with an error in a change of 13% (15% among films), against a bar of 10% and 69% for predicting no change", "least_change_taken_as_resolved": "17%"}}}, "known_limit": "In the comparison with measurements, five of nine films with much La or Zr had a calculated κ of 1.6 to 1.8 times the measured one, though two of LaLuO₃ had a third too little. So a rise in κ that comes from adding either may not be real.", "atoms_in_the_cell": {"La": 2, "O": 64, "Sr": 7, "Zr": 27}, "density_g_per_cm3": 5.169, "youngs_modulus_gpa": 94.132, "mean_coordination": 6.5, "mean_bond_length_angstrom": 2.258, "formation_energy_ev_per_atom": -3.597, "bulk_modulus_gpa": 86.937, "shear_modulus_gpa": 35.669, "failures": [], "structure_from_the_learned_potential": {"cubic_cell_side_angstrom": 11.207, "positions_angstrom": {"La": [[4.257, 10.481, 10.458], [2.914, 10.844, 7.108]], "O": [[7.036, 5.453, 9.232], [8.768, 8.532, 8.956], [3.837, 6.064, 9.157], [9.859, 1.556, 5.434], [9.996, 7.535, 7.074], [5.158, 3.558, 10.142], [9.928, 10.312, 6.369], [9.271, 10.877, 3.603], [4.552, 7.593, 7.162], [6.802, 2.142, 6.211], [2.954, 9.073, 9.047], [10.885, 4.435, 10.772], [10.881, 2.351, 9.319], [3.048, 2.433, 6.726], [6.046, 10.472, 2.674], [3.464, 1.222, 9.112], [7.199, 7.183, 7.409], [7.186, 10.194, 5.282], [8.299, 2.773, 3.743], [0.36, 3.053, 6.977], [0.368, 1.414, 0.441], [9.054, 1.056, 1.344], [10.497, 3.253, 1.955], [5.671, 2.102, 3.576], [5.705, 6.497, 0.041], [5.157, 3.85, 7.289], [0.701, 3.98, 4.28], [4.006, 1.274, 1.76], [9.235, 8.453, 2.414], [1.363, 5.931, 7.181], [8.731, 6.295, 10.858], [2.926, 5.084, 2.784], [8.838, 1.354, 7.886], [7.837, 5.283, 2.009], [6.579, 7.725, 2.862], [9.524, 4.659, 8.027], [10.384, 6.157, 4.689], [11.031, 6.521, 9.33], [1.084, 0.445, 5.936], [11.04, 8.572, 0.262], [5.643, 3.968, 1.584], [1.455, 6.198, 0.885], [0.272, 10.494, 2.229], [8.018, 3.174, 10.947], [3.18, 2.251, 4.181], [7.666, 9.616, 0.699], [8.263, 8.003, 4.847], [2.113, 3.002, 1.604], [6.345, 0.396, 10.152], [10.483, 5.917, 2.141], [2.745, 10.657, 3.242], [5.084, 4.369, 4.432], [4.216, 8.849, 1.001], [2.041, 3.57, 9.521], [7.464, 10.429, 7.708], [0.595, 1.312, 3.623], [9.605, 10.7, 10.358], [6.045, 8.732, 9.896], [0.562, 8.668, 4.369], [2.242, 11.158, 0.086], [0.939, 0.169, 8.553], [4.554, 0.43, 5.589], [1.614, 8.656, 6.827], [7.729, 5.357, 4.6]], "Sr": [[7.199, 3.022, 8.563], [11.17, 9.159, 9.057], [3.544, 5.29, 0.174], [9.585, 4.092, 5.63], [6.578, 1.464, 1.043], [5.868, 6.699, 5.272], [1.856, 8.587, 2.004]], "Zr": [[4.566, 0.26, 3.552], [6.852, 4.043, 3.369], [10.759, 6.546, 0.219], [1.515, 1.454, 9.988], [9.802, 1.725, 3.098], [8.354, 8.844, 6.746], [7.081, 4.951, 0.133], [7.668, 9.468, 3.466], [6.057, 8.27, 0.991], [0.242, 4.474, 8.729], [3.886, 3.247, 8.705], [2.773, 7.378, 7.957], [9.827, 10.057, 1.087], [8.039, 0.635, 6.122], [7.726, 10.205, 9.751], [4.871, 2.619, 5.661], [3.937, 3.344, 2.658], [0.311, 7.247, 5.896], [0.945, 4.617, 2.355], [1.863, 0.849, 1.908], [8.937, 6.605, 3.326], [11.175, 10.533, 4.504], [10.732, 1.21, 7.434], [1.475, 2.451, 5.278], [10.0, 2.648, 0.057], [5.691, 6.984, 8.918], [8.863, 6.474, 8.764]]}}, "structure_relaxed_by_dft": {"cubic_cell_side_angstrom": 11.204, "positions_angstrom": {"La": [[4.244, 10.459, 10.456], [2.93, 10.836, 7.128]], "O": [[7.023, 5.454, 9.213], [8.791, 8.558, 8.944], [3.821, 5.906, 9.088], [9.874, 1.563, 5.422], [9.982, 7.543, 7.062], [5.196, 3.596, 10.138], [9.942, 10.342, 6.394], [9.303, 10.862, 3.591], [4.531, 7.529, 7.158], [6.815, 2.173, 6.19], [2.963, 8.976, 9.097], [10.833, 4.433, 10.761], [10.891, 2.339, 9.315], [3.054, 2.548, 6.735], [6.04, 10.442, 2.701], [3.479, 1.275, 9.105], [7.187, 7.215, 7.427], [7.207, 10.207, 5.282], [8.292, 2.764, 3.73], [0.352, 3.059, 6.981], [0.386, 1.413, 0.442], [9.061, 1.049, 1.348], [10.492, 3.242, 1.937], [5.673, 2.107, 3.583], [5.663, 6.484, 0.017], [5.209, 3.906, 7.278], [0.678, 3.974, 4.273], [4.011, 1.258, 1.781], [9.274, 8.446, 2.425], [1.311, 5.907, 7.2], [8.687, 6.315, 10.856], [2.912, 5.087, 2.752], [8.842, 1.377, 7.881], [7.818, 5.252, 1.995], [6.647, 7.686, 2.831], [9.493, 4.665, 8.024], [10.359, 6.163, 4.683], [11.007, 6.533, 9.327], [1.119, 0.459, 5.938], [11.025, 8.571, 0.253], [5.618, 3.953, 1.576], [1.426, 6.19, 0.865], [0.297, 10.483, 2.23], [8.009, 3.163, 10.93], [3.19, 2.242, 4.195], [7.69, 9.606, 0.723], [8.25, 8.0, 4.85], [2.12, 2.992, 1.589], [6.327, 0.366, 10.185], [10.455, 5.895, 2.135], [2.734, 10.649, 3.285], [5.058, 4.378, 4.418], [4.23, 8.838, 1.026], [2.025, 3.603, 9.542], [7.45, 10.456, 7.708], [0.611, 1.325, 3.618], [9.597, 10.729, 10.352], [6.061, 8.712, 9.9], [0.581, 8.661, 4.374], [2.259, 11.158, 0.085], [0.97, 0.168, 8.557], [4.547, 0.446, 5.621], [1.633, 8.631, 6.839], [7.716, 5.34, 4.602]], "Sr": [[7.225, 3.058, 8.537], [11.185, 9.159, 9.051], [3.515, 5.298, 0.189], [9.563, 4.093, 5.637], [6.583, 1.458, 1.054], [5.874, 6.679, 5.29], [1.842, 8.56, 1.986]], "Zr": [[4.559, 0.26, 3.574], [6.836, 4.031, 3.368], [10.721, 6.536, 0.205], [1.547, 1.483, 9.982], [9.813, 1.728, 3.108], [8.361, 8.869, 6.734], [7.042, 4.923, 0.121], [7.691, 9.472, 3.461], [6.076, 8.257, 0.975], [0.229, 4.474, 8.727], [3.897, 3.378, 8.695], [2.745, 7.321, 7.963], [9.83, 10.057, 1.087], [8.046, 0.653, 6.122], [7.728, 10.194, 9.745], [4.877, 2.65, 5.667], [3.927, 3.342, 2.661], [0.296, 7.228, 5.884], [0.916, 4.61, 2.347], [1.868, 0.846, 1.903], [8.903, 6.601, 3.298], [0.02, 10.537, 4.482], [10.737, 1.197, 7.438], [1.484, 2.474, 5.299], [9.987, 2.613, 0.044], [5.667, 6.954, 8.908], [8.842, 6.488, 8.757]]}}, "run_times": ["melt and quench on the learned potential PET-MAD-S 1.6 (with VASP's single points, to correct its pressure), 6 runs (98 to 100 atoms): 10,811 to 11,096 s each on 4 vCPUs (AMD EPYC).", "r²SCAN+rVV10 relaxation in VASP, 6 runs (98 to 100 atoms): 529 to 1,384 s each on 16 vCPUs (AMD EPYC, Intel Xeon).", "r²SCAN response to a field in VASP, 4 runs (100 atoms): 1,997 to 4,477 s each on 16 vCPUs (AMD EPYC, Intel Xeon).", "r²SCAN+rVV10 force constants in VASP, 4 runs (100 atoms): 585 to 996 s each on 16 vCPUs (AMD EPYC).", "r²SCAN+rVV10 elastic constants in VASP, 6 runs (98 to 100 atoms): 1,057 to 2,048 s each on 16 vCPUs (AMD EPYC, Intel Xeon).", "HSE06 levels in VASP, 4 runs (100 atoms): 374 to 1,035 s each on 16 vCPUs (AMD EPYC, Intel Xeon).", "r²SCAN optical spectrum in VASP, 4 runs (100 atoms): 812 to 1,694 s each on 16 vCPUs (AMD EPYC, Intel Xeon).", "r²SCAN response to a field in VASP (again, by damped steps, as the Born charges had missed their sum rule) (100 atoms): 5,058 s on 16 vCPUs (AMD EPYC)."]}